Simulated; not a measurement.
{"formula": "Tl2Ni2O5", "space_group": "P4/mmm", "property": "optical response and colour of a metal", "method": {"name": "r²SCAN+U (U = 2.4 eV on Ni)", "program": "dft", "known_error": "In our tests on 21 metals, its reflectance near 633 nm missed the measured one by 4 percentage points in the median, but by 19 to 28 in copper, TiN and AuAl₂, and in an earlier test by 38 in VN."}, "notes": ["The spectrum is that of independent particles, without local fields or spin–orbit coupling. The free electrons' damping isn't calculated, but taken as 0.1 eV. The transitions between bands are smeared by 0.1 eV, and their lifetimes, which would smooth peaks and dips, are left out.", "A reflectance is a flat surface's at normal incidence, and the colour is that of its mirror reflection in daylight. They and ε are means over polarisations. The film is free-standing and has that mean ε, and the sunlight is AM1.5G. The sphere is far smaller than the wavelength, and a value for a range is a mean over photon energy. The dip is the lowest clear local minimum from 390 to 750 nm, and its place is only rough.", "These are the figures of the magnetic order that is given, and can change much with that order. The plasma energy and colour can be far off if the moments are false.", "The lowest plasmon is taken as the first energy at which ε₁ rises through zero with an ε₂ under 2, or under 5 if that zero is sharp.", "The remaining notes are on the crystal's structure and ground state.", "r²SCAN+U can choose the wrong magnetic order, or give one to a crystal that really has none."], "caution": "The crystal's structure or ground state is in some doubt; see the notes after the results.", "structure": {"cell": {"a": 3.777, "c": 7.635}, "sites": [["Tl", "1a", 0, 0, 0], ["Tl", "1b", 0, 0, 0.5], ["Ni", "2h", 0.5, 0.5, 0.2578], ["O", "1c", 0.5, 0.5, 0], ["O", "4i", 0, 0.5, 0.3095]], "relaxed_in": "r²SCAN+U (U = 2.4 eV on Ni)", "starting_structure": "a calculated one from the Open Quantum Materials Database"}, "values": {"unscreened_plasma_energy_of_free_electrons_eV": 3.69, "least_unscreened_plasma_energy_over_polarisations_eV": 0.97, "polarisation_of_plasmon_and_onset": "across c", "lowest_plasmon_eV": null, "interband_onset_eV": null, "reflectance_percent": {"450 nm": 19, "550 nm": 19, "633 nm": 31, "650 nm": 31}, "permittivity_at_633_nm": {"ε1": 1.7, "ε2": 4.9}, "dip_in_reflectance": {"wavelength_nm": 530, "reflectance_percent": 18}, "interband_ε2": {"0.5 eV": 2.6, "0.75 eV": 3.8, "1 eV": 2.7, "1.25 eV": 4.3, "1.5 eV": 5.6, "2 eV": 4.5, "3 eV": 3.4, "5 eV": 4.4}, "colour_CIELAB": {"L*": 54, "a*": 13, "b*": 5, "C*": 14}, "sunlight_absorbed_by_an_opaque_piece_percent": 64, "daylight_through_a_10_nm_film_percent": 69, "width_of_hyperbolic_range_eV": 0.76, "absorption_of_a_small_sphere_in_water_um2_per_um3": {"400 to 700 nm": 18, "700 to 1350 nm": 14}, "mean_interband_ε2_from_800_to_2500_nm": 3.7}, "ground_state": {"method": "r²SCAN+U", "program": "dft", "energy_above_hull_meV_per_atom": 255, "magnetic_order": "antiferromagnetic"}, "notes_on_the_results": {"notes": ["The free electrons' plasma energy is 3.69 eV (4.5 across c and 1.0 along c). The plasmon is given for light polarised across c, where the crystal conducts best. That polarisation's ε₁ first rises through zero at 2.12 eV, but with an ε₂ of 3.6 that is too damped to count as a plasmon. With such a loss a zero counts only if its width is under a fifth of its energy, and this one's width is 0.68 eV. That polarisation has no plasmon up to 24 eV.", "Up to 8 eV, the mean ε₂ of the transitions between bands has local peaks of 5.7 at 1.6 eV, 7.0 at 4.3 eV and 4.8 at 7.8 eV. For light polarised across c, the ε₂ of the transitions between bands is already over 1 at 0.3 eV, the lowest energy that is looked at, so no onset is given.", "At 633 nm, by axis, ε is −0.59 + 5.5i across c and 6.4 + 3.8i along c. Depending on the polarisation, it reflects 35% across c and 23% along c, a contrast of 12 points.", "Between 0.5 and 5 eV, a small sphere of it in water absorbs with its most prominent peak at 2.07 eV, where its cross-section for each volume is 26 μm² per μm³ and ε is −0.49 + 4.1i for the polarisation that absorbs most. By 5 eV that cross-section has risen further, to 53. The sphere's plasmon needs ε₁ near −3.5 and a small ε₂.", "From 0.44 eV to 1.20 eV the crystal is hyperbolic: ε₁ is negative for one polarisation and positive for another, and in both larger in size than ε₂. The loss matters least at 0.86 eV, where ε is −19 + 6.9i across c and 6.8 + 2.4i along c. Its lower end is set by the positive ε₁, and just beyond it ε is 3.1 + 3.2i along c. Its upper end is set by the negative ε₁, and just beyond it ε is −4.4 + 4.7i across c.", "The remaining notes are on the crystal's structure and ground state.", "The crystal comes out as a metal with its U, which suits insulators: a U favours moments, and an order of charges or orbitals that would open a gap can be missed."]}, "run_times": {"this_property": ["r²SCAN+U single point with independent-particle optics (9 atoms, 784 k-points, 196-point k-mesh for the optics, 93 bands, k·p interpolation between the k-points, spin-polarised): 2.0 min on 4 vCPUs (Intel Xeon)."]}}